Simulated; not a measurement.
{"property": "capture of carriers at a defect's level", "host": "bixbyite In₂O₃", "formula": "In2O3", "space_group": "Ia-3", "defect": "N on a site of O next to an interstitial F", "symbol": "N_O–F_i", "level": "(0/-1)", "method": "Every value is calculated by DFT, and not measured, in our plane-wave PAW DFT code. Each is under its method's name: the screened hybrid HSE06; DD-r²SCAN, which is r²SCAN with a share of 1/ε∞ = 0.232 of unscreened exact exchange; the middle-range hybrid HISS; or plain r²SCAN, whose gap is too narrow. The cell has 160 sites, on r²SCAN's lattice, with one mean-value k-point and smooth cutoffs centred on 510 eV (HSE06 and HISS) and 570 eV (DD-r²SCAN and r²SCAN). Each charge's start came from a search of many sites, shapes and spins in r²SCAN and HSE06, on an earlier build. HSE06 relaxed those starts. To find two states that a downhill path joins, one charge's structure is then given the other charge and relaxed. Each method relaxed both states at those spins, and followed each along the line through the minima, with closed shells kept unpolarised. Lower electronic states were searched for at both minima's structures, and not at the other points. The points take a looser SCF tolerance than the default, which moved a test's energy by under 0.2 meV. Where the carrier leaves its orbital on the defect, the difference of the two curves is extended as a straight line. Levels have Kumagai and Oba's correction (Phys. Rev. B 89, 195205), and count from that method's own band edges. The ions beyond the cell are added, as a second vibration that a point charge displaces, to the relaxation energies, Huang–Rhys factors, light, barriers and cross-sections. Cross-sections follow Alkauskas, Yan and Van de Walle (Phys. Rev. B 90, 075202), on each method's anharmonic curves. All take HSE06's electron–phonon coupling with the bands within 26 meV of the edge, uncorrected for the cell's charge, and a point charge's Sommerfeld factor at HSE06's harmonic mean mass. That analysis is by our own code. There is no spin–orbit coupling, dispersion term, vibrational entropy or narrowing of the gap by vibrations.", "lab_check": {"result": "This kind missed most of the marks that were set before it was compared with measurements. Only its levels passed. The figures are HSE06's, mostly for Si, Ge and GaN, and no gate oxide or silicon nitride was checked.", "levels": "Passed in HSE06 and DD-r²SCAN, and missed in the other two. 55 of 57 were found, and missed by 0.13 eV on average (10% of the gap), and by up to 0.67. DD-r²SCAN's missed by 0.13, HISS's by 0.18 and r²SCAN's by 0.28. Differences within a host missed by 0.14 eV, which is 90% of their mean size, though those over 0.2 eV had the right sign in 93% of pairs. The only three in oxides (Ga₂O₃ and ZnO) were all about 0.4 eV too shallow (34 to 71% of their depth). HSE06's gaps of GaN and AlN are 8% too narrow, and the other hybrids' 5 to 16% too wide. Oxides' gaps may be further off.", "relaxation_energies": "Missed. 20 were too large by 0.17 eV on average (53% of the measured mean), as an offset and not a factor, and the other hybrids' were larger still. In GaN about 0.07 eV of that comes from how the measured ones are defined. Changes within a host were good to 28%, and those over 0.1 eV had the right sign in 96% of pairs. Ten phonon energies were 37% too low, largely as they leave out the ions beyond the cell.", "light": "Missed. All 16 energies were too low, by 0.45 eV on average (17%; DD-r²SCAN's missed by 12% and HISS's by 11%) and by up to 1.3 in ZnO, though changes over 0.2 eV within a host all had the right sign. Ten widths in GaN were within 11% on average, but their order was unreliable.", "cross_sections": "Missed badly. 30 of 44 got a value. The 16 that release under three times their relaxation energy were off by a median factor of 10, and by up to 10⁵. The other 14 were off by a median factor of about 6,000, and by up to 10¹⁰ or more, nearly all too low, as were all 7 at attractive centres.", "barriers": "Missed. The cross-sections' own had a value for only 11, which missed by 0.02 eV on average, or as much as their size. Of the 16 classical barriers on the curves, 8 were under 0.1 eV, and the rest were 0.12 to 2.3 eV. So a high barrier or a small cross-section here doesn't show that the real capture is slow."}, "known_error": "A random sample, of 69 levels of 25 defects, was repeated in HSE06 in a cell about twice as large, at one k-point. In gaps over 2 eV the levels moved by 0.3% of the gap on average, the relaxation energies by 1.5% of their mean and the barriers by 5% of theirs. In narrower gaps those were 1.3%, 7% and 27%, the last mostly in a few cases. Cross-sections typically moved under twofold, but at worst by over 10⁵ (in Ge). By the later, fuller set of those repeats, about one in nine distances between the minima, and one in seven Huang–Rhys factors, moved by 10% or more. Searching 26 crossings in all coordinates changed their barriers by about 20% of their mean, and lowered 5 by over 0.1 eV. In a small cell, VASP's HSE06 repeated 172 sums of the two relaxation energies to 0.3% of their mean in the wider gaps, and to 0.5% in the narrower. In one more it ended in another electronic state, and was 55% higher. A barrier that rests on an extended curve is rough. Searching 61 defects again, with three times the random moves, found a lower state at 7 of their 183 stable charges (4%).", "definitions": "Q is the mass-weighted distance along the straight line from the higher charge's minimum (x = 0) to the lower's (x = 1). A charge's relaxation energy is its energy at the other's structure above its own minimum. Its phonon energy is from the cell's curvature along Q about that minimum, and its Huang–Rhys factor counts the phonons in its relaxation. A barrier on the curves is the least classical energy at which the two states meet, with the carrier at its band's edge. Tunnelling or a crossing off the line can make a real activation energy far lower, and a repulsive centre's field adds to it. Marcus's is (released − λ)²/4λ, for the mean relaxation energy λ, where the two are within twofold. A capture is inverted if it releases more than the final charge's relaxation energy. Light's energies are vertical ones, between the level and that band's edge. They're given where they lie in the gap and both charges keep the carrier on the defect, and don't show that it glows. A width is at half height, for a Gaussian. It takes one vibration along the line for all those in the cell, and so is narrower than they would give wherever soft and stiff ones both take part. A cross-section is for direct capture by many phonons alone, into one final structure, and is the coefficient over √(3kT/m), with the density-of-states mass. It leaves out capture through excited or hydrogen-like states, other vibrations, Auger capture and light, so a real one can be far larger. The carrier is taken to be in its band, though many oxides trap holes by themselves. A host's atom between the sites, with an empty site beside it, has sometimes just swung aside by about 1 Å, with its bonds whole. A small v is a vacancy.", "notes_with_values_in_HSE06_unless_they_name_another_method": ["In this host HSE06 traps a hole with no defect, about 0.12 eV from its band's edge. So a defect binds one only by as much as its level is deeper than that.", "Some of these results are doubtful; see the notes after them."], "band_gap_eV": {"HSE06": 2.6, "DD-r²SCAN": 3.52, "HISS": 3.55, "r²SCAN": 1.67}, "level_above_valence_band_eV": {"HSE06": 1.92, "DD-r²SCAN": 2.12, "HISS": 2.3, "r²SCAN": 0.99}, "distance_between_the_minima_u½Å": {"HSE06": 5.82, "DD-r²SCAN": 5.72, "HISS": 5.94, "r²SCAN": 5.58}, "longest_move_of_an_atom_Å": {"HSE06": 0.75, "DD-r²SCAN": 0.75, "HISS": 0.78, "r²SCAN": 0.71}, "part_of_each_relaxation_energy_from_ions_beyond_the_cell_eV": 0.22, "states": [{"charge": 0, "net_spin_μB": 0, "structure_in_HSE06": "One N lies 0.83 Å from a 4-fold site of O, with 1 O at 1.55 Å and 3 In at 2.09 to 2.29 Å. One F lies between the sites, with 4 In at 2.20 to 2.44 Å and 6 O at 2.45 to 2.61 Å. Those two atoms are 4.76 Å apart. Of the host's other atoms, these have drawn apart: O–In from 2.23 to 3.07 Å.", "relaxation_energy_eV": {"HSE06": 2.08, "DD-r²SCAN": 2.13, "HISS": 2.41, "r²SCAN": 1.34}, "phonon_energy_meV": {"HSE06": 58, "DD-r²SCAN": 57, "HISS": 61, "r²SCAN": 52}, "Huang_Rhys_factor": {"HSE06": 35.0, "DD-r²SCAN": 37.0, "HISS": 39.0, "r²SCAN": 25.0}}, {"charge": -1, "net_spin_μB": 1, "structure_in_HSE06": "One N lies on a 4-fold site of O, with 4 In at 2.13 to 2.57 Å. One F lies between the sites, with 4 In at 2.21 to 2.42 Å and 6 O at 2.44 to 2.55 Å. Those two atoms are 4.14 Å apart.", "relaxation_is_a_rough_one_from_an_extended_curve_in": "HSE06, DD-r²SCAN, HISS and r²SCAN", "relaxation_energy_eV": {"HSE06": 3.77, "DD-r²SCAN": 4.1, "HISS": 4.47, "r²SCAN": 3.3}, "phonon_energy_meV": {"HSE06": 34, "DD-r²SCAN": 36, "HISS": 37, "r²SCAN": 33}, "Huang_Rhys_factor": {"HSE06": 110.0, "DD-r²SCAN": 110.0, "HISS": 120.0, "r²SCAN": 96.0}}], "electron_capture": {"reaction": "N_O–F_i(0) + e⁻ → N_O–F_i(-1)", "centre": "neutral", "energy_released_eV": {"HSE06": 0.69, "DD-r²SCAN": 1.4, "HISS": 1.25, "r²SCAN": 0.68}, "Marcus's_barrier_eV": {"HSE06": 0.43, "DD-r²SCAN": 0.24, "HISS": 0.35}, "no_cross_section": "No usable electron–phonon coupling was obtained."}, "hole_capture": {"reaction": "N_O–F_i(-1) + h⁺ → N_O–F_i(0)", "centre": "attractive", "energy_released_eV": {"HSE06": 1.92, "DD-r²SCAN": 2.12, "HISS": 2.3, "r²SCAN": 0.99}, "barrier_on_the_curves_eV": {"HSE06": 0.02, "DD-r²SCAN": 0.0, "HISS": 0.01}, "Marcus's_barrier_eV": {"HSE06": 0.09, "DD-r²SCAN": 0.08, "HISS": 0.09}, "no_cross_section": "No usable electron–phonon coupling was obtained."}, "agreement_between_methods": {"the_level_lies": {"in the gap's upper half": "HSE06, DD-r²SCAN, HISS and r²SCAN"}, "the_lower_barrier_on_the_curves_is": {"the hole's": "HSE06, DD-r²SCAN, HISS and r²SCAN"}, "the_electron's_capture_is": {"not inverted": "HSE06, DD-r²SCAN, HISS and r²SCAN"}, "the_hole's_capture_is": {"not inverted": "HSE06, DD-r²SCAN, HISS and r²SCAN"}, "range_of_λ_among_the_hybrids_as_percent_of_its_mean": 16}, "atoms_in_HSE06": {"orbital_that_takes_the_carrier": "By Löwdin's projections at x = 0.43 and one k-point, which can make like atoms differ, it has 55% on N1 (mostly p) and 24% on O1 (mostly p), and 1% on the half of the atoms that is furthest from the defect.", "bonds_and_near_distances_that_change_most_Å_from_0_to_-1": ["O1–N1 1.547 → 2.803", "O1–In8 3.069 → 2.213", "In3–N1 3.229 → 2.567", "In1–O1 2.326 → 2.176", "In2–O3 2.301 → 2.194", "In6–N1 2.292 → 2.185"], "columns": "atom | place at x = 0, in Å from the defect's middle | move to x = 1, in Å | moments at x = 0 and 1, in μB | Bader charges likewise", "nearest_atoms": ["F1 | 0.19 1.58 1.77 | 0.00 0.02 -0.02 | 0.00 0.00 | -0.81 -0.82", "N1 | -0.19 -1.58 -1.77 | 0.14 0.41 0.45 | 0.00 0.74 | -0.93 -1.18", "O1 | -0.32 -2.60 -2.92 | 0.37 -0.42 -0.50 | 0.00 0.04 | -0.96 -1.31", "In1 | 1.81 -1.99 -2.21 | -0.18 -0.05 -0.08 | 0.00 0.02 | 1.90 1.91", "In2 | -1.24 0.52 3.06 | 0.01 0.01 0.04 | 0.00 0.00 | 2.02 2.01", "In3 | 1.32 0.26 0.41 | -0.05 -0.02 -0.04 | 0.00 0.04 | 1.98 1.99", "In4 | 1.59 3.01 2.77 | -0.01 0.00 0.01 | 0.00 0.00 | 2.02 2.02", "In5 | -1.28 -2.16 0.13 | -0.02 0.07 0.10 | 0.00 0.02 | 1.92 1.93", "In6 | -1.30 0.41 -2.02 | -0.01 0.08 0.05 | 0.00 0.02 | 1.93 1.92", "In7 | -1.23 2.93 0.31 | 0.01 0.03 0.01 | 0.00 0.00 | 2.01 2.01", "O2 | 0.11 2.23 4.13 | -0.02 -0.06 -0.02 | 0.00 0.00 | -1.30 -1.30", "O3 | -0.32 -0.80 1.42 | -0.04 0.02 0.15 | 0.00 0.03 | -1.30 -1.30", "O4 | 2.59 1.72 1.20 | -0.01 -0.03 -0.02 | 0.00 0.00 | -1.31 -1.31", "O5 | 0.07 4.11 1.70 | 0.00 0.01 0.00 | 0.00 0.00 | -1.30 -1.30", "O6 | 0.17 1.51 -0.84 | 0.01 0.14 0.03 | 0.00 0.04 | -1.30 -1.30", "In8 | 1.32 -4.29 -4.89 | -0.07 0.05 0.07 | 0.00 0.00 | 1.94 1.97"]}, "curves_in_HSE06": {"columns": "x | Q in u½Å | the cell's energy in eV above its own minimum, of N_O–F_i(0) | of N_O–F_i(-1). Brackets mark a point that the curve leaves out, as one charge's electrons are changing their state there or before it, and a dash one that wasn't obtained.", "points": ["-0.33 | -1.91 | 2.675 | (4.094)", "-0.26 | -1.53 | 1.459 | (2.880)", "-0.19 | -1.10 | 0.630 | (2.055)", "-0.14 | -0.81 | 0.300 | (1.727)", "0.00 | 0.00 | 0.000 | (1.432)", "0.14 | 0.83 | 0.173 | (1.608)", "0.29 | 1.66 | 0.523 | 1.841", "0.43 | 2.49 | 0.905 | 1.180", "0.57 | 3.33 | 1.248 | 0.682", "0.71 | 4.16 | 1.524 | 0.319", "0.86 | 4.99 | 1.727 | 0.086", "1.00 | 5.82 | 1.862 | 0.000", "1.19 | 6.91 | 2.130 | 0.186", "1.33 | 7.72 | 2.579 | 0.650", "1.45 | 8.47 | (3.356) | 1.461", "1.57 | 9.14 | (4.541) | 2.676"]}, "host_crystal": {"primitive_cell_Å": ["5.0785 5.0785 5.0785", "5.0785 -5.0785 -5.0785", "-5.0785 5.0785 -5.0785"], "supercell_matrix": [[-1, 1, 0], [-1, -1, -2], [-1, -2, -1]], "nearest_image_Å": 14.4, "means_over_directions_in_r²SCAN": {"optical_permittivity": 4.31, "static_permittivity": 10.5, "mean_longitudinal_optical_phonon_meV": 70}, "masses_of_one_band_and_valley_in_HSE06": {"electron": {"density_of_states": 0.22, "harmonic_mean": 0.22}, "hole": {"density_of_states": 5.0, "harmonic_mean": 4.4}}}, "notes_on_the_results": {"notes_with_values_in_HSE06_unless_they_name_another_method": ["This N_O–F_i(0) lies 0.26 eV above the lowest that was found at that charge, and so is metastable. The level between the two charges' lowest states is at 2.18 eV from the valence band's edge.", "The search for starts, in HSE06 or r²SCAN, met a state well under its own lowest N_O–F_i(0), at this charge or another, in which the host had rearranged further or another defect had formed. That state wasn't taken as a start.", "At the other charge's structure N_O–F_i(0) has a lower electronic state than the one whose values are given: by 0.74 eV in HSE06 (net spin 2 μB), 0.99 eV in DD-r²SCAN (net spin 2 μB), 0.95 eV in HISS (net spin 2 μB) and 0.55 eV in r²SCAN (net spin 2 μB).", "The search for starts, in HSE06 or r²SCAN, met a state well under its own lowest N_O–F_i(-1), at this charge or another, in which the host had rearranged further or another defect had formed. That state wasn't taken as a start.", "In HSE06, DD-r²SCAN, HISS and r²SCAN an atom moves by over 0.6 Å, so one straight vibration describes the change only roughly."]}, "run_times": ["HSE06 relaxation and search for lower electronic states in our DFT code, 4 runs (161 atoms): 30 to 39 s each on one H100.", "HSE06 in our DFT code: both charges' relaxations, the points of both curves, and the searches for lower electronic states (161 atoms): 319 s on one H100.", "HSE06 relaxation of the perfect supercell, and band edges in the primitive cell, in our DFT code (160 atoms): 18 s on one H200.", "DD-r²SCAN in our DFT code: both charges' relaxations, the points of both curves, and the searches for lower electronic states (161 atoms): 497 s on one H100.", "DD-r²SCAN relaxation of the perfect supercell, and band edges in the primitive cell, in our DFT code (160 atoms): 16 s on one H100.", "HISS in our DFT code: both charges' relaxations, the points of both curves, and the searches for lower electronic states (161 atoms): 468 s on one H100.", "HISS relaxation of the perfect supercell, and band edges in the primitive cell, in our DFT code (160 atoms): 38 s on one H200.", "r²SCAN in our DFT code: both charges' relaxations, the points of both curves, and the searches for lower electronic states (161 atoms): 1,386 s on 32 vCPUs (Intel Xeon 6975P-C).", "r²SCAN relaxation of the perfect supercell, and band edges in the primitive cell, in our DFT code (160 atoms): 84 s on 32 vCPUs (Intel Xeon)."]}